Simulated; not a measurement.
{"formula": "Nd2Zn5Sn", "space_group": "Cmcm", "property": "surface energy and work function", "of": {"face": "(1 0 0)", "termination": "Nd2Zn5Sn, with Nd2Zn5Sn at 2.21 Å beneath it as cut"}, "method": {"name": "r²SCAN on a slab", "program": "our DFT code", "known_error": "In our r²SCAN tests, work functions were 0.2 eV too low on average and up to 0.7 (37 faces of 16 crystals), and five elements' mean surface energies within 21% of measurement; compounds' are untested."}, "notes": ["The surface stress is rough: in our test on one face of a metal, it went from 0.8 to 1.9 N/m with the mesh and the thickness.", "The slab is bare and stoichiometric. A learned potential (PET-OMat) chose its cut and starting positions, from which r²SCAN relaxed it. A reconstruction may have been missed, and no other thickness was tried.", "The values leave out spin–orbit coupling.", "The remaining notes are on the crystal's structure and ground state.", "Nd is calculated as trivalent, with its 4f electrons held in the core, so their moment and levels are left out. Its PAW file is pslibrary's, regenerated with an added f projector that was set by agreement with VASP.", "The ground state's values with spin–orbit coupling are our DFT code's without it, plus the changes that VASP finds in r²SCAN, since our DFT code can't add it with our PAW files that hold 4f electrons in the core."], "structure": {"cell": {"a": 4.43, "b": 16.484, "c": 9.015}, "sites": [["Nd", "4a", 0, 0, 0], ["Nd", "4c", 0, 0.2053, 0.25], ["Zn", "4c", 0, 0.3943, 0.25], ["Zn", "8f", 0, 0.1855, 0.6092], ["Zn", "8f", 0, 0.3433, 0.5154], ["Sn", "4c", 0, 0.5549, 0.25]], "relaxed_in": "r²SCAN", "starting_structure": "a measured one from the Crystallography Open Database", "slab": {"atoms": 80, "thickness_A": 11.1, "surface_cell": {"a": 9.01, "b": 16.48, "gamma": 90.0}}}, "values": {"surface_energy_J_per_m2": 1.33, "work_function_eV": 4.01, "tensile_surface_stress_averaged_over_directions_N_per_m": 1.3, "outer_atoms_move_out_from_slab_middle_A": {"Nd": {"least": -0.18, "greatest": 0.02}, "Zn": {"least": -0.29, "greatest": 0.11}, "Sn": 0.05}}, "ground_state": {"method": "r²SCAN", "program": "our DFT code", "energy_above_hull_meV_per_atom": 0, "magnetic_order_without_4f_moments": "none"}, "notes_on_the_results": {"notes": ["The cut breaks 21.5 Nd–Zn (3.12 to 3.61 Å), 10.8 Zn–Zn (2.53 to 2.87 Å) and 8.1 Nd–Sn (3.29 to 3.32 Å) bonds per nm², for the two new faces together."]}, "run_times": {"this_property": ["The learned potential PET-OMat, first guess at the structure, which DFT may not use (16 atoms): 9 s on 4 vCPUs (Intel Xeon).", "The learned potential PET-OMat, screening and relaxations of candidate slabs, 3 runs (at most 112 atoms): from 38 s (1 face) to 6.1 min (14 faces) on 16 vCPUs (Intel Xeon), summing to 8.6 min.", "Our DFT code, r²SCAN relaxation in a fixed cell, 5 runs (cell with vacuum): from 36 s (32 atoms, 36 k-points, 5 steps) to 5.7 min (32 atoms, 45 k-points, 9 steps) on 16 vCPUs, summing to 13 min.", "Our DFT code, r²SCAN single point, 10 runs: from 28 s (16 atoms, 624 k-points) to 3.5 min (64 atoms, 52 k-points, cell with vacuum) on 16 vCPUs, summing to 14 min.", "Together these used 9.5 vCPU-hours.", "These runs were for 5 cuts of its faces together."]}}